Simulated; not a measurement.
{"formula": "SrPd(PO4)2", "space_group": "C2/c", "property": "refractive index and optical absorption", "method": {"name": "r²SCAN by independent particles, moved to HSE06's gap, without excitons, local fields, phonons or spin–orbit coupling", "program": "dft", "known_error": "In our tests on 54 crystals with direct gaps over 1.2 eV, it missed the refractive index measured below the gap by 3% on average, while Abbe numbers were about a quarter too high, and absorption near the edge was often only half the measured."}, "notes": ["If this gap lies between the filled and the empty d levels of Pd, excitations within that shell can absorb light far below it.", "The onsets share the error of HSE06's gap. We have no test on such crystals, and in our tests on nine compounds of Pd, Pt or Ir without moments, none an oxide, fluoride or chloride, HSE06 missed the measured gap by 0.3 eV on average, either way.", "The remaining notes are on the crystal's structure and ground state.", "In our tests on compounds of Rh, Ir, Pd, Pt or Au with oxygen or a halogen, the gap in r²SCAN was typically 30 to 50% narrower than HSE06's, which may itself be too wide."], "values": {"refractive_index_at_long_wavelengths": 2.01, "electronic_permittivity": 4.06, "refractive_index_at_589_nm": 2.13, "refractive_index_at_589_nm_by_polarisation": {"at 29° from a": 2.02, "at 55° from c": 2.18, "along b": 2.19}, "birefringence_at_long_wavelengths": 0.117, "birefringence_at_589_nm": 0.168, "abbe_number": 10, "onset_of_direct_absorption_at_1_per_μm_eV": 3.08, "onset_above_band_gap_eV": 0.49, "onset_of_direct_absorption_at_10_per_μm_eV": 3.63, "direct_absorption_at_589_nm_per_μm": 0, "efficiency_of_an_ideal_solar_cell_0.5_μm_thick_by_direct_absorption_percent": 3.1}, "structure": {"cell": {"a": 16.363, "b": 5.175, "c": 7.976, "beta": 115.53}, "sites": [["Sr", "4e", 0, 0.685, 0.25], ["Pd", "4c", 0.25, 0.25, 0], ["P", "8f", 0.1473, 0.2401, 0.2645], ["O", "8f", 0.0548, 0.2784, 0.1062], ["O", "8f", 0.1429, 0.022, 0.8601], ["O", "8f", 0.1603, 0.4607, 0.4089], ["O", "8f", 0.2305, 0.2344, 0.2252]], "relaxed_in": "r²SCAN", "starting_structure": "a guess, made by putting other elements into another crystal's structure, and relaxing or resizing it with learned potentials"}, "ground_state": {"method": "r²SCAN", "program": "dft", "energy_above_hull_meV_per_atom": 4, "magnetic_order": "none"}, "notes_on_the_results": {"notes": ["Every transition is moved up by 1.34 eV, which makes the least direct gap 2.91 eV, as in HSE06. The band gap in HSE06 is 2.60 eV, and without phonons nothing is absorbed between the two.", "The transition across r²SCAN's least direct gap, at Γ, is forbidden or nearly so: its Kane energy 2|p|²/m is under 0.01 eV. The first transition at that point whose mean Kane energy is 1 eV or more lies 2.27 eV higher.", "Some polarisation reaches 1 per μm at 3.07 eV, and at 3.60 eV all of them do, a spread of 0.52 eV. The first polarisation lies along b and the last at 31° from a, 90° apart.", "Up to 10 eV, the mean ε₂, smoothed, has peaks of 5.7 at 4.4 eV, 4.2 at 5.5 eV and 1.0 at 8.8 eV.", "Sunlight (AM1.5G) offers 5.1 mA/cm² above the band gap of 2.60 eV, of which a film 500 nm thick on a mirror, with no reflection at its front, absorbs 1.5 by direct transitions. With only the radiative loss of a perfect absorber with that gap, a film's efficiency would be 3.1%. With so indirect a gap a real film also absorbs with a phonon's help, as silicon does, and could be far more efficient."]}, "run_times": {"this_property": ["HSE06 single point with band energies (24 atoms, 48 k-points, bands at 3 k-points): 49 s on 16 vCPUs (AMD EPYC).", "r²SCAN single point with independent-particle optics, 2 runs (24 atoms, 60 k-points): 36 s (1 k-point for the optics, 54 empty bands) and 27 min (88 empty bands) on 4 vCPUs (AMD EPYC).", "Together these used 2.1 vCPU-hours."]}}